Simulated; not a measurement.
{"formula": "Cr2N", "space_group": "P-31m", "property": "magnetic ground state among collinear orders", "method": {"name": "r²SCAN", "program": "dft", "known_error": "On metals of V to Ni other than oxides and halides in our tests, it told rightly whether a magnet has a net moment or is an antiferromagnet in 82 of 96, made strong magnets' net moments 14% too large on average, and gave moments to 13 of 22 that have no magnetic order."}, "notes": ["The moments are spins alone, and a site's is that within a sphere whose radius is about 0.4 of its atom's shortest bond.", "A label such as N1 counts that element's sites, in the structure's order.", "A real form can lie above another if it is made at high pressure or temperature. DFT can also misrank two forms, as r²SCAN puts rutile above anatase, and hcp Co above bcc.", "r²SCAN can give a metal moments that are too large, or that the real one lacks, and can choose the wrong order.", "r²SCAN puts the magnetic metals Cr, Fe and Co too low in energy beside many of their compounds, so this crystal's energy above the hull may be too high."], "caution": "Some of these results are doubtful; see the notes after them.", "structure": {"cell": {"a": 4.852, "c": 4.534}, "sites": [["Cr", "6k", 0.3352, 0, 0.2455], ["N", "1a", 0, 0, 0], ["N", "2d", "1/3", "2/3", 0.5]], "relaxed_in": "r²SCAN", "starting_structure": "a measured one from the Crystallography Open Database"}, "values": {"magnetic_order": "antiferromagnetic", "kind_of_order_is_decided_in_this_method": true, "net_moment_μB_per_formula_unit": 0.0, "site_moments_μB": {"Cr": [1.99, -1.99, 1.72, -1.72], "N1": [0.13, -0.13], "N2": [0.09, -0.09]}, "list_of_orders": [{"order": "the ground state's order (spins opposed in 2/3 of the Cr–Cr pairs at 2.74 Å, 2/3 at 2.76 Å, 2/3 at 2.81 Å, none at 3.94 Å and none at 3.97 Å)", "energy_meV_per_magnetic_atom": -252}, {"order": "spins opposed in all of the Cr–Cr pairs at 2.74 Å, 1/3 at 2.76 Å, 63% at 2.81 Å, all at 3.94 Å and 1/3 at 3.97 Å", "energy_meV_per_magnetic_atom": -176}, {"order": "spins opposed in none of the Cr–Cr pairs at 2.74 Å, 2/3 at 2.76 Å, 59% at 2.81 Å, none at 3.94 Å and 2/3 at 3.97 Å", "energy_meV_per_magnetic_atom": -147}, {"order": "spins opposed in none of the Cr–Cr pairs at 2.74 Å, none at 2.76 Å, 1/3 at 2.81 Å, none at 3.94 Å and all at 3.97 Å (1.3 μB on Cr)", "energy_meV_per_magnetic_atom": -44}, {"order": "parallel spins (1.2 μB on Cr)", "energy_meV_per_magnetic_atom": 0}, {"order": "spins opposed in all of the Cr–Cr pairs at 2.74 Å, all at 2.76 Å, 1/3 at 2.81 Å, all at 3.94 Å and all at 3.97 Å (1.4 μB on Cr)", "energy_meV_per_magnetic_atom": 62}]}, "ground_state": {"method": "r²SCAN", "program": "dft", "energy_above_hull_meV_per_atom": 138}, "notes_on_the_results": {"notes": ["By their coarse meshes of k-points, the list's energies can be several meV off.", "Another structure of this formula, one built by analogy with a form of Mn₂N, in space group Pbcn, lies 11 meV per atom below the crystal.", "Spins are opposed in 2/3 of the Cr–Cr pairs at 2.74 Å and in 2/3 at 2.76 Å. The spins form alternating (100) layers, 1.4 Å apart. The pairs that N bridges at over 140° are Cr–N–Cr at 3.94 Å (180°) and 3.97 Å (180°), all parallel.", "This is the lowest state found from 30 collinear starts. The list's distances and energies, per Cr, are from rougher runs with fewer k-points, on one structure close to the final one. With the two compared states relaxed and with the full k-points, this state lies 217 meV per Cr below parallel spins. The list leaves out further states, from −34 up.", "In its magnetic order, a distortion strains the crystal by up to 1.1% and shifts atoms by up to 0.08 Å, which is averaged out in the structure that is given."]}}